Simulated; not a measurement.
{"formula": "HfTiNi", "space_group": "Cmcm", "property": "magnetic moments under pressure", "method": {"name": "r²SCAN, from cells of slightly less and more volume with the shape and atoms relaxed, at 0 K", "program": "dft", "known_error": "In our tests of r²SCAN on three strongly magnetic metals, the net moment's fall with pressure was within 12% of the measured one in two of them, but three times too small in YFe₂, and in 29 crystals whose d ln m/d ln V was 1 or more, another meta-GGA found no magnetic order in half, and typically differed by a factor of two in the rest."}, "notes": ["The values leave out spin–orbit coupling."], "caution": "The crystal's structure or ground state is in some doubt; see the notes after the results.", "values": {"log_moment_slope_with_log_volume": 15.0, "hydrostatic_bulk_modulus_GPa": 141}, "structure": {"cell": {"a": 4.354, "b": 10.176, "c": 4.379}, "sites": [["Hf", "4c", 0, 0.1, 0.25], ["Ti", "4c", 0, 0.4088, 0.25], ["Ni", "4c", 0, 0.752, 0.25]], "relaxed_in": "r²SCAN", "starting_structure": "a calculated one from the Alexandria database"}, "ground_state": {"method": "r²SCAN", "program": "dft", "energy_above_hull_meV_per_atom": 81, "magnetic_order": "antiferromagnetic", "kind_of_order_is_decided_in_this_method": false}, "notes_on_the_results": {"notes": ["With 2% less and more volume (steps of 0.02 in ln V), and the shape and atoms relaxed, in the same magnetic order, the pressure changes by +2.94 and −2.72 GPa, which is a bulk modulus of 141 GPa. Each 1% of volume changes a by 0.27%, b by 0.48% and c by 0.26%.", "The integral of the spin density's size, which is 0.08 μB per atom, changes by −32.77% when squeezed and by +27.15% when stretched, so d ln m/d ln V is 14.98.", "The remaining notes are on the crystal's structure and ground state.", "The magnetic order is undecided, since the lowest states are too close to rank with confidence. Only some starts reach its moments, and DFT often gives such a metal moments that the real one lacks, so this one's may not be real."]}, "run_times": {"this_property": ["r²SCAN relaxation in a fixed cell, 6 runs (6 atoms, 900 k-points, spin-polarised): from 38 s (3 steps) to 2.2 min (4 steps) on 16 vCPUs, summing to 8.4 min."]}}